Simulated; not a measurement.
{"formula": "C11H10Cl2CuIN2S2", "space_group": "P-1", "property": "refractive index and optical absorption", "method": {"name": "r²SCAN+rVV10 by independent particles, moved to HSE06's gap, without excitons, local fields, phonons or spin–orbit coupling", "program": "dft", "known_error": "In our tests on 54 crystals with direct gaps over 1.2 eV, it missed the refractive index measured below the gap by 3% on average, while Abbe numbers were about a quarter too high, and absorption near the edge was often only half the measured."}, "notes": ["Local fields would lower the index and the absorption most for light polarised perpendicular to its chains. If p, d or f levels of I form a band edge, spin–orbit coupling mixes them, which can brighten a weak or forbidden transition, though not one that parity forbids, and can shrink the spread between polarisations.", "The onsets share the error of HSE06's gap. In our tests on 80 compounds of Cu or Ag, HSE06 missed the measured gap by 0.35 eV on average, and was usually too narrow.", "Coordinates of k are in the reciprocal axes of the conventional cell.", "The remaining notes are on the crystal's structure and ground state.", "r²SCAN binds monovalent Cu in halides too weakly against divalent Cu and the metal, by 0.3 to 0.5 eV for each Cu atom in our tests against measurement. So it makes the real CuCl, CuBr and CuI unstable, and halides with less Cu too stable.", "r²SCAN+rVV10 puts Cu's and Ag's filled d levels too high, so such a compound's gap is typically 0.6 to 1.1 eV too narrow, and can close."], "caution": "The crystal's structure or ground state is in some doubt; see the notes after the results.", "structure": {"cell": {"a": 8.244, "b": 10.109, "c": 10.441, "alpha": 112.62, "beta": 99.93, "gamma": 89.93}, "sites": [["N", "2i", 0.1934, 0.2211, 0.4446], ["N", "2i", 0.2495, 0.1976, 0.7404], ["H", "2i", 0.0419, 0.9686, 0.8096], ["H", "2i", 0.0539, 0.2823, 0.8367], ["H", "2i", 0.0705, 0.3953, 0.5522], ["H", "2i", 0.1423, 0.8089, 0.7236], ["H", "2i", 0.2033, 0.5656, 0.475], ["H", "2i", 0.2242, 0.4072, 0.075], ["H", "2i", 0.331, 0.0627, 0.3316], ["H", "2i", 0.3488, 0.7564, 0.1067], ["H", "2i", 0.4747, 0.2163, 0.2447], ["H", "2i", 0.4623, 0.126, 0.6642], ["Cu", "2i", 0.1101, 0.1064, 0.5448], ["C", "2i", 0.1202, 0.8868, 0.8238], ["C", "2i", 0.1598, 0.3599, 0.4827], ["C", "2i", 0.1869, 0.2761, 0.8543], ["C", "2i", 0.2336, 0.4543, 0.4399], ["C", "2i", 0.2822, 0.3453, 0.9871], ["C", "2i", 0.3056, 0.1749, 0.3609], ["C", "2i", 0.3498, 0.4044, 0.3524], ["C", "2i", 0.386, 0.2614, 0.3125], ["C", "2i", 0.4139, 0.1889, 0.758], ["C", "2i", 0.4521, 0.3345, 0.0048], ["C", "2i", 0.4805, 0.745, 0.1134], ["S", "2i", 0.4112, 0.5848, 0.8312], ["S", "2i", 0.4403, 0.5308, 0.3016], ["I", "2i", 0.1986, 0.8442, 0.4374], ["Cl", "2i", 0.0189, 0.7961, 0.9073], ["Cl", "2i", 0.3124, 0.9722, 0.9286]], "relaxed_in": "r²SCAN+rVV10", "starting_structure": "a measured one from the Crystallography Open Database"}, "values": {"refractive_index_at_long_wavelengths": 1.86, "electronic_permittivity": 3.48, "refractive_index_at_589_nm": 1.94, "refractive_index_at_589_nm_by_polarisation": {"at 51° from b": 1.86, "at 40° from b": 1.94, "at 38° from c": 2.03}, "birefringence_at_long_wavelengths": 0.157, "birefringence_at_589_nm": 0.173, "abbe_number": 11, "onset_of_direct_absorption_at_1_per_μm_eV": 2.86, "onset_above_band_gap_eV": 0.0, "onset_of_direct_absorption_at_10_per_μm_eV": 3.34, "direct_absorption_at_589_nm_per_μm": 0, "efficiency_of_an_ideal_solar_cell_0.5_μm_thick_by_direct_absorption_percent": 6.0}, "ground_state": {"method": "r²SCAN+rVV10", "program": "dft", "energy_above_hull_meV_per_atom": 289, "magnetic_order": "none"}, "notes_on_the_results": {"notes": ["Every transition is moved up by 1.18 eV, which makes the least direct gap 2.86 eV, as in HSE06. That is also its band gap.", "The transition across r²SCAN+rVV10's least direct gap, at a point near k = (0.22, 0.32, 0.16), is weak: its Kane energy 2|p|²/m is 0.05 eV, as a mean over polarisations. The first transition at that point whose mean Kane energy is 1 eV or more lies 2.53 eV higher.", "Some polarisation reaches 1 per μm at 2.86 eV, and each has done so by 2.98 eV. But they don't all reach it at once until 3.30 eV.", "Up to 10 eV, the mean ε₂, smoothed by 0.1 eV, has peaks of 1.6 at 3.7 eV, 2.5 at 5.5 eV, 3.5 at 6.1 eV and 3.1 at 8.3 eV.", "Sunlight (AM1.5G) offers 2.7 mA/cm² above the band gap of 2.86 eV, of which a film 500 nm thick on a mirror, with no reflection at its front, absorbs 2.5. With only the radiative loss of a perfect absorber with that gap, a film's efficiency would be 6.0%.", "The remaining notes are on the crystal's structure and ground state.", "The crystal's relaxation moved far from the starting structure.", "Its volume ends 6% smaller than in the measured structure from which it began. The calculation leaves out thermal and zero-point expansion."]}, "run_times": {"this_property": ["HSE06 single point with band energies (58 atoms, 12 k-points, bands at 8 k-points): 53 s on 32 vCPUs (AMD EPYC).", "r²SCAN+rVV10 single point with independent-particle optics (58 atoms, 36 k-points, 296 bands, k·p interpolation between the k-points): 80 s on 16 vCPUs (AMD EPYC).", "r²SCAN+rVV10 single point with independent-particle optics (58 atoms, 36 k-points, 1 k-point for the optics, 81 empty bands): 58 s on 16 vCPUs (AMD EPYC).", "Together these used 65 vCPU-minutes."]}}